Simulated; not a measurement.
{"formula": "ScAu6Zn5", "space_group": "Cmmm", "property": "Bader charges", "method": {"name": "r²SCAN, with Bader's analysis of the density", "program": "our DFT code", "known_error": "In our tests on over 100 crystals, our DFT code's and VASP's mean charges of an element differed by 0.01 e in the median, and by about 0.3 e at most, in perchlorates, where our DFT code's match a calculation with all the electrons."}, "notes": ["Sites are numbered by element in the order of the structure's list, and are given only where an element's atoms differ by 0.05 e or more.", "A Bader charge is not an oxidation state: in a salt it's usually smaller, and in an alloy it also counts how the atoms share the space.", "Our own script averages the atoms' charges, and gives any maximum of the density on a bond between two like atoms of a non-metal or metalloid to those atoms.", "Electrons between the atoms, as in an electride, count as an atom's unless the density has a maximum there.", "The values leave out spin–orbit coupling."], "values": {"mean_charges_e": {"Sc": 1.67, "Au": -0.76, "Zn": 0.57}, "charges_of_unlike_sites_e": {"Au1": -0.86, "Au2": -0.7, "Zn1": 0.49, "Zn2": 0.57, "Zn3": 0.62}, "mean_basin_volumes_Å3": {"Sc": 10.1, "Au": 21.0, "Zn": 11.8}}, "structure": {"cell": {"a": 4.562, "b": 13.59, "c": 6.289}, "sites": [["Sc", "2a", 0, 0, 0], ["Au", "4l", 0, 0.5, 0.2602], ["Au", "8n", 0, 0.1732, 0.2532], ["Zn", "2d", 0, 0, 0.5], ["Zn", "4i", 0, 0.3383, 0], ["Zn", "4j", 0, 0.3377, 0.5]], "relaxed_in": "r²SCAN", "starting_structure": "a calculated one from the Alexandria database"}, "ground_state": {"method": "r²SCAN", "program": "our DFT code", "energy_above_hull_meV_per_atom": 41, "magnetic_order": "none"}, "run_times": {"this_property": ["Our DFT code, r²SCAN single point with Bader charges (12 atoms, 432 k-points): 82 s on 4 vCPUs (Intel Xeon)."]}}